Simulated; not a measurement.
{"formula": "PdPt2AuO6", "space_group": "Cmmm", "property": "band gap", "method": {"name": "HSE06, without phonons or spin–orbit coupling", "program": "dft", "known_error": "We have no test on such magnets, and in our tests on 44 magnetic insulators of 3d metals HSE06 missed the measured gap by 0.7 eV on average."}, "notes": ["Whether the gap is direct is judged in the zone of the magnetic cell, which is 4 times as large as the crystal's primitive cell and folds its bands.", "HSE06 with spin–orbit coupling isn't set up here for magnets.", "Spin–orbit coupling, which is left out, may change this gap.", "The remaining notes are on the crystal's structure and ground state.", "Without a U, r²SCAN can turn an insulating oxide or halide with moments into a metal.", "r²SCAN can give a metal moments that are too large, or that the real one lacks, and can choose the wrong order."], "caution": "The crystal's structure or ground state is in some doubt; see the notes after the results.", "values": {"band_gap_eV": 0.94, "gap_type": "indirect", "least_direct_gap_eV": 1.06, "band_gap_with_spin_orbit_eV": null, "sizes_of_the_largest_moments_within_atomic_spheres_μB": {"Au": 0.53, "O": 0.19}}, "structure": {"cell": {"a": 7.271, "b": 10.331, "c": 3.132}, "sites": [["Pd", "2a", 0, 0, 0], ["Pt", "4f", 0.25, 0.25, 0.5], ["Au", "2b", 0.5, 0, 0], ["O", "4j", 0, 0.3397, 0.5], ["O", "8p", 0.1996, 0.1322, 0]], "relaxed_in": "r²SCAN", "starting_structure": "a calculated one from the Open Quantum Materials Database"}, "ground_state": {"method": "r²SCAN", "program": "dft", "energy_above_hull_meV_per_atom": 60, "band_gap_eV": 0.0, "band_gap_with_spin_orbit_eV": 0.0, "magnetic_order": "antiferromagnetic"}, "notes_on_the_results": {"notes": ["The structure was relaxed as a metal's, since r²SCAN leaves it no gap.", "The remaining notes are on the crystal's structure and ground state.", "In its magnetic order, a distortion shifts atoms by up to 0.01 Å, which is averaged out in the structure that is given."]}, "run_times": {"this_property": ["HSE06 single point with band energies, 2 runs (40 atoms, 32 k-points, spin-polarised): 2.7 min (bands at 2 k-points) and 4.7 min (bands at 14 k-points) on 32 vCPUs.", "PBEsol+U single point (40 atoms, 2×2×2 k-mesh, spin-polarised): 17 s on 4 vCPUs (AMD EPYC).", "HSE06 single point (40 atoms, 32 k-points, spin-polarised): 2.5 min on 32 vCPUs (AMD EPYC).", "Together these used 5.3 vCPU-hours."]}}